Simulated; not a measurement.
{"formula": "BaCu3InS4", "space_group": "Ama2", "property": "refractive index and optical absorption", "method": {"name": "r²SCAN by independent particles, moved to HSE06's gap, without excitons, local fields, phonons or spin–orbit coupling", "program": "dft", "known_error": "In our tests on 54 crystals with direct gaps over 1.2 eV, it missed the refractive index measured below the gap by 3% on average, while Abbe numbers were about a quarter too high, and absorption near the edge was often only half the measured."}, "notes": ["The onsets share the error of HSE06's gap. In our tests on 80 compounds of Cu or Ag, HSE06 missed the measured gap by 0.35 eV on average, and was usually too narrow.", "The remaining notes are on the crystal's structure and ground state.", "r²SCAN puts Cu's and Ag's filled d levels too high, so such a compound's gap is typically 0.6 to 1.1 eV too narrow, and can close."], "caution": "Some of these results are doubtful; see the notes after them.", "structure": {"cell": {"a": 10.557, "b": 10.763, "c": 6.684}, "sites": [["Ba", "4a", 0, 0, 0], ["Cu", "4b", 0.25, 0.1126, 0.2976], ["Cu", "8c", 0.1234, 0.2136, 0.5879], ["In", "4b", 0.25, 0.3653, 0.0888], ["S", "4b", 0.25, 0.0754, 0.7508], ["S", "4b", 0.25, 0.4056, 0.7296], ["S", "8c", 0.0738, 0.248, 0.2547]], "relaxed_in": "r²SCAN", "starting_structure": "a calculated one from the Open Quantum Materials Database"}, "values": {"refractive_index_at_long_wavelengths": 2.56, "electronic_permittivity": 6.54, "refractive_index_at_589_nm": 2.84, "refractive_index_at_589_nm_by_polarisation": {"along a": 2.93, "along b": 2.78, "along c": 2.8}, "birefringence_at_long_wavelengths": 0.015, "birefringence_at_589_nm": 0.141, "abbe_number": null, "onset_of_direct_absorption_at_1_per_μm_eV": 2.14, "onset_above_band_gap_eV": 0.11, "onset_of_direct_absorption_at_10_per_μm_eV": 2.96, "direct_absorption_at_589_nm_per_μm": 0.83, "efficiency_of_an_ideal_solar_cell_0.5_μm_thick_by_direct_absorption_percent": 18.6}, "ground_state": {"method": "r²SCAN", "program": "dft", "energy_above_hull_meV_per_atom": 12, "magnetic_order": "none"}, "notes_on_the_results": {"notes": ["Every transition is moved up by 0.81 eV, which makes the least direct gap 2.03 eV, as in HSE06. That is also its band gap.", "The transition across r²SCAN's least direct gap, at Γ, is allowed: its Kane energy 2|p|²/m is 1.01 eV, as a mean over polarisations (3.0 along a, 0.00 along b and 0.00 along c).", "Some polarisation reaches 1 per μm at 2.04 eV, and at 2.46 eV all of them do, a spread of 0.42 eV. By axis, it is first reached at 2.04 eV along a, 2.30 eV along b and 2.46 eV along c.", "Up to 9 eV, the mean ε₂, smoothed, has peaks of 5.9 at 3.7 eV and 8.3 at 6.6 eV.", "Light of 589 nm lies above the direct gap, so the index there is the real part of a complex one, which we haven't tested and which can change fast with the wavelength. The mean index rises by 0.2296 from 656 to 486 nm, for an Abbe number of 8.0, which doesn't count, since the crystal absorbs at or near those wavelengths.", "Sunlight (AM1.5G) offers 13.9 mA/cm² above the band gap of 2.03 eV, of which a film 500 nm thick on a mirror, with no reflection at its front, absorbs 11.7. With only the radiative loss of a perfect absorber with that gap, a film's efficiency would be 18.6%."]}, "run_times": {"this_property": ["HSE06 single point with band energies (18 atoms, 63 k-points, bands at 1 k-point): 1.7 min on 16 vCPUs (AMD EPYC).", "r²SCAN single point with independent-particle optics, 2 runs (18 atoms, 48 k-points): 44 s (1 k-point for the optics, 36 empty bands) and 12 min (83 empty bands) on 4 vCPUs (AMD EPYC).", "Together these used 77 vCPU-minutes."]}}